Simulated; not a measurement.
{"formula": "BaErMn2O5", "space_group": "P4/nmm", "property": "magnetic moments under pressure", "method": {"name": "r²SCAN+U (U = 1.7 eV on Mn), from cells of slightly less and more volume with the shape and atoms relaxed, at 0 K", "program": "our DFT code", "known_error": "In our tests of r²SCAN on three strongly magnetic metals, the net moment's fall with pressure was within 12% of the measured one in two of them, but three times too small in YFe₂, and in 29 crystals whose d ln m/d ln V was 1 or more, another meta-GGA found no magnetic order in half, and typically differed by a factor of two in the rest; none of those tests used our PAW files with 4f in the core."}, "notes": ["The remaining notes are on the crystal's structure and ground state.", "Er is calculated as trivalent, with its 4f electrons held in the core, so their moment and levels are left out. Its PAW file is pslibrary's, regenerated with an added f projector that was set by agreement with VASP.", "r²SCAN+U can choose the wrong magnetic order, or give one to a crystal that really has none."], "caution": "The crystal's structure or ground state is in some doubt; see the notes after the results.", "structure": {"origin_choice": 2, "cell": {"a": 5.542, "c": 7.58}, "sites": [["Ba", "2a", 0.75, 0.25, 0], ["Er", "2b", 0.75, 0.25, 0.5], ["Mn", "2c", 0.25, 0.25, 0.2622], ["Mn", "2c", 0.25, 0.25, 0.7231], ["O", "2c", 0.25, 0.25, 0.995], ["O", "8j", 0.0061, 0.0061, 0.6812]], "relaxed_in": "r²SCAN+U (U = 1.7 eV on Mn)", "starting_structure": "a calculated one from the Materials Project"}, "values": {"log_moment_slope_with_log_volume": 0.08, "hydrostatic_bulk_modulus_GPa": 124}, "ground_state": {"method": "r²SCAN+U", "program": "our DFT code", "energy_above_hull_meV_per_atom": 0, "magnetic_order_without_4f_moments": "antiferromagnetic", "kind_of_order_is_decided_in_this_method": false}, "notes_on_the_results": {"notes": ["With 2% less and more volume (steps of 0.02 in ln V), and the shape and atoms relaxed, in the same magnetic order, the pressure changes by +2.69 and −2.27 GPa, which is a bulk modulus of 124 GPa. Each 1% of volume changes a by 0.20% and c by 0.59%.", "The integral of the spin density's size, which is 1.00 μB per atom, changes by −0.45% when squeezed and by −0.12% when stretched, so d ln m/d ln V is 0.08.", "The remaining notes are on the crystal's structure and ground state.", "The Mn ions lie on a symmetry axis and, by a rough count from the net moment, may have their d level partly filled, and no run started from a Jahn–Teller distortion that alternates from ion to ion. So r²SCAN+U could have missed a gap that needs such a distortion, or an order of the orbitals or charges.", "The crystal comes out as a metal with its U, which suits insulators: a U favours moments, and an order of charges or orbitals that would open a gap can be missed."]}, "run_times": {"this_property": ["Our DFT code, r²SCAN+U relaxation in a fixed cell, 7 runs (18 atoms, 392 k-points, spin-polarised): from 99 s (5 steps) to 4.1 min (6 steps) on 16 vCPUs (Intel Xeon), summing to 18 min."]}}